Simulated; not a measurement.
{"series": "Ions by the loss of NEt2 from MH3(NEt2), in the gas", "what_changes": "the central atom, M", "about": "These values are gathered from the members' own records, and the series may have further members that aren't given here. A pair of members is compared in the methods that have both. The methods disagree on it if two put it in opposite orders, each by more than any stated margin, and it's otherwise too close to tell if one is within that margin. Signs are counted likewise. A percentage is null where the mean size is within the margin. Agreement between methods doesn't show that they're right.", "quantities": [{"quantity": "the threshold at 0 K of dissociative attachment, with the electron on what is lost, in eV", "methods_and_checks": ["A threshold is the least energy that an electron has to bring for the parts at rest, with no barrier or resonance calculated, and a negative one means that the step gives out energy. Single points in PySCF, in a triple-zeta basis with diffuse functions (quadruple zeta for CCSD(T)), on ωB97X-D3(BJ) structures, with a shared spin–orbit shift and, unless the value is vertical, zero-point energy. A member may never have been made. Each ion has the lowest form that any start reached. Other isomers weren't searched for, and may lie lower. Thresholds of attachment aren't checked against measurements."], "members": [{"member": "e⁻ + SiH3(NEt2) → SiH3 + NEt2⁻", "ωB97M-V": 3.12, "PBE0-D3(BJ)": 2.96, "r²SCAN-D4": 2.78, "B2GP-PLYP-D3(BJ)": 3.08, "CCSD(T)": 3.05}, {"member": "e⁻ + GeH3(NEt2) → GeH3 + NEt2⁻", "ωB97M-V": 2.26, "PBE0-D3(BJ)": 2.22, "r²SCAN-D4": 2.05, "B2GP-PLYP-D3(BJ)": 2.35, "CCSD(T)": 2.3}, {"member": "e⁻ + SnH3(NEt2) → SnH3 + NEt2⁻", "ωB97M-V": 1.83, "PBE0-D3(BJ)": 1.79, "r²SCAN-D4": 1.62, "B2GP-PLYP-D3(BJ)": 1.91, "CCSD(T)": 1.89}], "agreement": {"margin": 0.05, "all methods": {"on_each_member's_sign": {"agree": 3, "disagree": 0}, "on_each_pair's_order": {"agree": 3, "disagree": 0}}, "PBE0-D3(BJ) against ωB97M-V": {"on_each_member's_sign": {"agree": 3, "disagree": 0}, "on_each_pair's_order": {"agree": 3, "disagree": 0}, "mean_difference": -0.08, "mean_absolute_difference_as_percent_of_the_mean_size": 3.3, "mean_absolute_difference_in_changes_between_members_as_percent_of_their_mean_size": 9.3}, "r²SCAN-D4 against ωB97M-V": {"on_each_member's_sign": {"agree": 3, "disagree": 0}, "on_each_pair's_order": {"agree": 3, "disagree": 0}, "mean_difference": -0.253, "mean_absolute_difference_as_percent_of_the_mean_size": 10.5, "mean_absolute_difference_in_changes_between_members_as_percent_of_their_mean_size": 10.1}, "B2GP-PLYP-D3(BJ) against ωB97M-V": {"on_each_member's_sign": {"agree": 3, "disagree": 0}, "on_each_pair's_order": {"agree": 3, "disagree": 0}, "mean_difference": 0.0433, "mean_absolute_difference_as_percent_of_the_mean_size": 2.9, "mean_absolute_difference_in_changes_between_members_as_percent_of_their_mean_size": 10.1}, "CCSD(T) against ωB97M-V": {"on_each_member's_sign": {"agree": 3, "disagree": 0}, "on_each_pair's_order": {"agree": 3, "disagree": 0}, "mean_difference": 0.01, "mean_absolute_difference_as_percent_of_the_mean_size": 2.4, "mean_absolute_difference_in_changes_between_members_as_percent_of_their_mean_size": 10.1}}}, {"quantity": "the threshold at 0 K of dissociative ionisation, in eV", "methods_and_checks": ["A threshold is the least energy that an electron has to bring for the parts at rest, with no barrier or resonance calculated, and a negative one means that the step gives out energy. Single points in PySCF, in a triple-zeta basis with diffuse functions (quadruple zeta for CCSD(T)), on ωB97X-D3(BJ) structures, with a shared spin–orbit shift and, unless the value is vertical, zero-point energy. A member may never have been made. Each ion has the lowest form that any start reached. Other isomers weren't searched for, and may lie lower. The check that follows covers only the members that are marked as within it. On 16 measured thresholds of dissociative ionisation (of halomethanes, three hydrides and three carbonyls), ωB97M-V is off by a mean of 0.25 eV (2.1%), which passes the limit of 3% that was set beforehand, as do its trends."], "members": [{"member": "e⁻ + SiH3(NEt2) → SiH3⁺ + NEt2 + 2 e⁻", "ωB97M-V": 11.75, "PBE0-D3(BJ)": 11.77, "r²SCAN-D4": 11.72, "B2GP-PLYP-D3(BJ)": 11.76, "CCSD(T)": 11.88}, {"member": "e⁻ + GeH3(NEt2) → GeH3⁺ + NEt2 + 2 e⁻", "ωB97M-V": 10.82, "PBE0-D3(BJ)": 10.81, "r²SCAN-D4": 10.81, "B2GP-PLYP-D3(BJ)": 10.92, "CCSD(T)": 11.01}, {"member": "e⁻ + SnH3(NEt2) → SnH3⁺ + NEt2 + 2 e⁻", "ωB97M-V": 10.06, "PBE0-D3(BJ)": 10.0, "r²SCAN-D4": 9.97, "B2GP-PLYP-D3(BJ)": 10.14, "CCSD(T)": 10.24}], "agreement": {"margin": 0.05, "all methods": {"on_each_member's_sign": {"agree": 3, "disagree": 0}, "on_each_pair's_order": {"agree": 3, "disagree": 0}}, "PBE0-D3(BJ) against ωB97M-V": {"on_each_member's_sign": {"agree": 3, "disagree": 0}, "on_each_pair's_order": {"agree": 3, "disagree": 0}, "mean_difference": -0.0167, "mean_absolute_difference_as_percent_of_the_mean_size": 0.3, "mean_absolute_difference_in_changes_between_members_as_percent_of_their_mean_size": 4.7}, "r²SCAN-D4 against ωB97M-V": {"on_each_member's_sign": {"agree": 3, "disagree": 0}, "on_each_pair's_order": {"agree": 3, "disagree": 0}, "mean_difference": -0.0433, "mean_absolute_difference_as_percent_of_the_mean_size": 0.4, "mean_absolute_difference_in_changes_between_members_as_percent_of_their_mean_size": 4.7}, "B2GP-PLYP-D3(BJ) against ωB97M-V": {"on_each_member's_sign": {"agree": 3, "disagree": 0}, "on_each_pair's_order": {"agree": 3, "disagree": 0}, "mean_difference": 0.0633, "mean_absolute_difference_as_percent_of_the_mean_size": 0.6, "mean_absolute_difference_in_changes_between_members_as_percent_of_their_mean_size": 5.3}, "CCSD(T) against ωB97M-V": {"on_each_member's_sign": {"agree": 3, "disagree": 0}, "on_each_pair's_order": {"agree": 3, "disagree": 0}, "mean_difference": 0.167, "mean_absolute_difference_as_percent_of_the_mean_size": 1.5, "mean_absolute_difference_in_changes_between_members_as_percent_of_their_mean_size": 3.6}}}, {"quantity": "the threshold at 0 K of dissociative attachment, with the electron on what remains, in eV", "methods_and_checks": ["A threshold is the least energy that an electron has to bring for the parts at rest, with no barrier or resonance calculated, and a negative one means that the step gives out energy. Single points in PySCF, in a triple-zeta basis with diffuse functions (quadruple zeta for CCSD(T)), on ωB97X-D3(BJ) structures, with a shared spin–orbit shift and, unless the value is vertical, zero-point energy. A member may never have been made. Each ion has the lowest form that any start reached. Other isomers weren't searched for, and may lie lower. Thresholds of attachment aren't checked against measurements."], "members": [{"member": "e⁻ + SiH3(NEt2) → SiH3⁻ + NEt2", "ωB97M-V": 2.33, "PBE0-D3(BJ)": 2.23, "r²SCAN-D4": 2.11, "B2GP-PLYP-D3(BJ)": 2.5, "CCSD(T)": 2.41}, {"member": "e⁻ + GeH3(NEt2) → GeH3⁻ + NEt2", "ωB97M-V": 1.29, "PBE0-D3(BJ)": 1.23, "r²SCAN-D4": 1.08, "B2GP-PLYP-D3(BJ)": 1.49, "CCSD(T)": 1.43}, {"member": "e⁻ + SnH3(NEt2) → SnH3⁻ + NEt2", "ωB97M-V": 0.64, "PBE0-D3(BJ)": 0.54, "r²SCAN-D4": 0.38, "B2GP-PLYP-D3(BJ)": 0.76, "CCSD(T)": 0.73}], "agreement": {"margin": 0.05, "all methods": {"on_each_member's_sign": {"agree": 3, "disagree": 0}, "on_each_pair's_order": {"agree": 3, "disagree": 0}}, "PBE0-D3(BJ) against ωB97M-V": {"on_each_member's_sign": {"agree": 3, "disagree": 0}, "on_each_pair's_order": {"agree": 3, "disagree": 0}, "mean_difference": -0.0867, "mean_absolute_difference_as_percent_of_the_mean_size": 6.1, "mean_absolute_difference_in_changes_between_members_as_percent_of_their_mean_size": 2.4}, "r²SCAN-D4 against ωB97M-V": {"on_each_member's_sign": {"agree": 3, "disagree": 0}, "on_each_pair's_order": {"agree": 3, "disagree": 0}, "mean_difference": -0.23, "mean_absolute_difference_as_percent_of_the_mean_size": 16.2, "mean_absolute_difference_in_changes_between_members_as_percent_of_their_mean_size": 3.0}, "B2GP-PLYP-D3(BJ) against ωB97M-V": {"on_each_member's_sign": {"agree": 3, "disagree": 0}, "on_each_pair's_order": {"agree": 3, "disagree": 0}, "mean_difference": 0.163, "mean_absolute_difference_as_percent_of_the_mean_size": 11.5, "mean_absolute_difference_in_changes_between_members_as_percent_of_their_mean_size": 4.7}, "CCSD(T) against ωB97M-V": {"on_each_member's_sign": {"agree": 3, "disagree": 0}, "on_each_pair's_order": {"agree": 3, "disagree": 0}, "mean_difference": 0.103, "mean_absolute_difference_as_percent_of_the_mean_size": 7.3, "mean_absolute_difference_in_changes_between_members_as_percent_of_their_mean_size": 3.6}}}]}